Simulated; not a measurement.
{"material": "R-3m SrSn₂As₂(0001) on Pm-3m NbRh₃(111)", "family": "joints between two conductors", "design": {"substrate": "NbRh3", "film": "SrSn2As2", "fit": 1}, "method": "One abrupt interface between two stoichiometric slabs in vacuum, at 0 K, with the film strained to the substrate. Indices are on the axes of each space group's standard setting. Each crystal was relaxed beforehand in r²SCAN+rVV10 in VASP. The learned potential PET-MAD ranked its faces and endings, and with D3 chose the arrangement, and but for magnetic metals and some other magnets set the film's thinning and inner displacements and each slab's far face, which DFT holds as they are. r²SCAN+rVV10 in our DFT code (PAW, 480 eV, dipole correction) relaxed up to 6 Å on each side of the interface, and the same atoms of each slab alone, for up to three pairs of endings. The values are those of the pair with the highest work of separation less the cost of its two cuts, which is the potential's less what the bare slabs gain in DFT.", "check_against_measurements": {"summary": "The works were compared with published values for 30 pairs. The 6 pairs of solid elements, whose values rest on estimated surface energies, were 0.27 J/m² off (root mean square), but the 24 of a metal on a carbide, nitride or boride, mostly measured as liquid drops and then raised by 28% (the median by which the solid metals' calculated surface energies exceed their liquids' measured surface tensions), were 1.3 J/m² too high on average, and their differences hardly beat predicting none (1.15 against 1.26 J/m²). The work functions of 41 faces, nearly all of elements, were 0.31 eV off, and 0.11 eV too low on average. Works between other compounds, and the distance, are unchecked. About a fifth of the library was added after this comparison: most of its magnets, ordered alloys and semimetals, every crystal of over 24 atoms, and those with Pr, Nd or a noble gas.", "properties": {"work of separation": {"bar": "missed, with an error in a change of 1.18 J/m², against a bar of 0.45 and 1.44 for predicting no change", "least_change_taken_as_resolved": "1.45 J/m²"}, "contact potential": {"bar": "missed, with an error in a change of 0.41 eV, against a bar of 0.30 and 0.82 for predicting no change", "least_change_taken_as_resolved": "0.45 eV"}}}, "warnings": ["Nothing tests how far the two crystals would react in time, or whether this interface could be grown. Other faces, endings or oxygen contents can give very different values."], "caution": "Some of these results are doubtful; see the notes after them.", "substrate": {"formula": "NbRh3", "space_group": "Pm-3m", "lattice_lengths_A": [3.86, 3.86, 3.86], "face": "(111)", "cells_in_the_ending": 1, "outer_planes_before_relaxing": "NbRh₃, NbRh₃ at 2.2 Å", "on_the_relaxed_bare_face": "each element's outermost atom lies at a depth of 0.0 Å for Rh and 0.1 Å for Nb", "bare_work_function_eV": 5.07}, "film": {"formula": "SrSn2As2", "space_group": "R-3m", "lattice_lengths_A": [4.23, 4.23, 26.685], "face": "(0001)", "cells_in_the_ending": 1, "outer_planes_before_relaxing": "Sn, As at 1.4 Å", "on_the_relaxed_bare_face": "each element's outermost atom lies at a depth of 0.0 Å for Sn, 1.4 Å for As and 3.4 Å for Sr", "note": "The lattice lengths are the unstrained crystal's, and the bare levels the strained film's.", "bare_work_function_eV": 3.69}, "fit": "7 cells of SrSn₂As₂(0001) on 4 of NbRh₃(111), with [1-540] along [10-1], in 103.2 Å² and 166 atoms; the film is strained by −2.5% and −2.5% in the plane and +2.9% along its normal", "values": {"work_of_separation_J_per_m2": 2.05, "shortest_distance_across_A": 2.53, "contact_potential_eV": -1.37}, "standard_errors": {"contact_potential_eV": 0.19}, "definitions": {"work_of_separation_J_per_m2": "The energy to part the interface into two relaxed slabs, with the film still strained.", "shortest_distance_across_A": "The shortest distance between an atom of the substrate and one of the film.", "contact_potential_eV": "The film's work function less the substrate's, on the bare faces that join.", "standard_errors": "Rough allowances for tied endings, a field in a slab, charge in r²SCAN's bands or a semimetal's gap on the k-mesh. They aren't statistical, and leave out the method's own error."}, "search": ["the learned potential PET-MAD, with D3's dispersion, relaxed 32 placings, and has a work of separation of 2.17 J/m² for this one", "NbRh₃ ends, before relaxing and in one cell of its face, in NbRh₃, NbRh₃ at 2.2 Å", "SrSn₂As₂ ends, before relaxing and in one cell of its face, in Sn, As at 1.4 Å"], "other_endings": [], "bonding": "shortest distance across 2.53 Å (Sn–Rh, the film's atom first); contacts within 1.17 times their covalent radii and 0.7 Å of both atoms' shortest: Sn–Rh 14.5 per nm² at 2.53–3.29 Å, Sn–Nb 2.9 per nm² at 2.86–3.06 Å", "structure": {"cell_A": [[10.917, 0.0, 0.0], [-5.458, 9.454, 0.0], [0.0, 0.0, 43.2]], "symbols": "Nb Rh Rh Rh Nb Rh Rh Rh Nb Rh Rh Rh Nb Rh Rh Rh Nb Rh Rh Rh Nb Rh Rh Rh Nb Rh Rh Rh Nb Rh Rh Rh Nb Rh Rh Rh Nb Rh Rh Rh Nb Rh Rh Rh Nb Rh Rh Rh Nb Rh Rh Rh Nb Rh Rh Rh Nb Rh Rh Rh Nb Rh Rh Rh Nb Rh Rh Rh Nb Rh Rh Rh Nb Rh Rh Rh Nb Rh Rh Rh Nb Rh Rh Rh Nb Rh Rh Rh Nb Rh Rh Rh Nb Rh Rh Rh Sn As Sr As Sn Sn As Sr As Sn Sn As Sr As Sn Sn As Sr As Sn Sn As Sr As Sn Sn As Sr As Sn Sn As Sr As Sn Sn As Sr As Sn Sn As Sr As Sn Sn As Sr As Sn Sn As Sr As Sn Sn As Sr As Sn Sn As Sr As Sn Sn As Sr As Sn", "substrate_atoms": 96, "positions_from_the_learned_potential_A": [[2.73, 1.58, 6.99], [-1.35, 3.93, 6.89], [0.0, 1.6, 6.89], [1.34, 3.93, 6.89], [-0.01, 3.15, 8.99], [4.09, 0.79, 9.1], [2.73, 3.16, 9.1], [1.36, 0.79, 9.1], [0.0, 0.0, 11.32], [1.36, 2.36, 11.32], [2.73, -0.0, 11.32], [-1.36, 2.36, 11.32], [2.73, 1.57, 13.46], [-1.36, 3.93, 13.53], [-0.0, 1.57, 13.53], [1.36, 3.94, 13.53], [0.01, 3.14, 15.85], [4.07, 0.8, 15.71], [2.72, 3.14, 15.73], [1.36, 0.79, 15.75], [5.45, 9.4, 17.82], [1.35, 2.35, 18.02], [0.02, 4.75, 17.91], [9.53, 2.37, 17.97], [0.0, 6.3, 6.99], [-4.08, 8.66, 6.89], [-2.73, 6.33, 6.89], [-1.39, 8.66, 6.89], [-2.73, 7.88, 8.99], [1.37, 5.51, 9.1], [-0.0, 7.88, 9.1], [-1.37, 5.51, 9.1], [-2.73, 4.73, 11.32], [-1.36, 7.09, 11.32], [0.0, 4.73, 11.32], [-4.09, 7.09, 11.32], [0.0, 6.31, 13.45], [-4.09, 8.67, 13.53], [-2.73, 6.31, 13.53], [-1.37, 8.66, 13.53], [-2.73, 7.88, 15.91], [1.37, 5.52, 15.73], [-0.0, 7.86, 15.74], [-1.35, 5.52, 15.72], [-2.67, 4.75, 17.8], [-1.34, 7.09, 18.06], [2.73, 0.02, 18.01], [6.81, 7.08, 17.99], [8.19, 1.58, 6.99], [4.11, 3.93, 6.89], [5.46, 1.6, 6.89], [6.8, 3.93, 6.89], [5.45, 3.15, 8.99], [9.55, 0.79, 9.1], [8.19, 3.16, 9.1], [6.82, 0.79, 9.1], [5.46, -0.0, 11.32], [6.82, 2.36, 11.32], [8.19, -0.0, 11.32], [4.09, 2.36, 11.32], [8.19, 1.58, 13.46], [4.09, 3.93, 13.53], [5.46, 1.57, 13.53], [6.82, 3.94, 13.53], [5.48, 3.16, 15.87], [9.55, 0.78, 15.75], [8.2, 3.15, 15.76], [6.83, 0.8, 15.75], [5.41, 0.01, 17.77], [6.82, 2.34, 18.01], [5.47, 4.73, 18.0], [4.08, 2.37, 17.93], [5.46, 6.3, 6.99], [1.38, 8.66, 6.89], [2.73, 6.33, 6.89], [4.07, 8.66, 6.89], [2.72, 7.88, 8.99], [6.82, 5.51, 9.1], [5.46, 7.88, 9.1], [4.09, 5.51, 9.1], [2.73, 4.73, 11.32], [4.09, 7.09, 11.32], [5.46, 4.73, 11.32], [1.36, 7.09, 11.32], [5.46, 6.3, 13.46], [1.37, 8.67, 13.53], [2.74, 6.3, 13.53], [4.09, 8.67, 13.53], [2.71, 7.89, 15.86], [6.82, 5.52, 15.74], [5.45, 7.86, 15.72], [4.1, 5.5, 15.72], [2.72, 4.72, 17.8], [4.11, 7.06, 17.91], [2.75, 9.45, 18.01], [1.38, 7.1, 17.99], [7.06, 3.96, 36.31], [6.28, 6.21, 34.88], [4.72, 4.41, 32.91], [7.06, 3.96, 30.89], [5.5, 2.15, 29.49], [4.72, 4.41, 27.17], [7.07, 3.96, 25.77], [6.27, 6.22, 23.74], [4.64, 4.39, 21.74], [6.82, 3.83, 20.27], [3.17, 2.61, 36.31], [2.38, 4.86, 34.88], [0.82, 3.06, 32.91], [3.17, 2.61, 30.89], [1.6, 0.8, 29.49], [0.82, 3.06, 27.17], [3.17, 2.61, 25.77], [2.39, 4.86, 23.84], [0.86, 3.11, 21.82], [3.06, 2.48, 20.31], [0.83, 9.36, 36.31], [5.5, 2.16, 34.88], [3.94, 0.36, 32.91], [0.83, 9.36, 30.89], [-0.74, 7.56, 29.49], [3.94, 0.36, 27.17], [0.83, 9.36, 25.77], [5.49, 2.14, 23.78], [4.0, 0.3, 21.7], [1.12, 9.35, 20.33], [10.18, 1.26, 36.31], [-1.52, 3.51, 34.88], [7.84, 1.71, 32.91], [10.18, 1.26, 30.89], [3.16, 8.91, 29.49], [7.84, 1.71, 27.17], [10.18, 1.26, 25.77], [-1.51, 3.52, 23.81], [7.87, 1.75, 21.79], [-0.7, 1.47, 20.34], [-3.07, 8.01, 36.31], [1.6, 0.81, 34.88], [5.5, 8.46, 32.91], [-3.07, 8.01, 30.89], [6.28, 6.21, 29.49], [5.5, 8.46, 27.17], [-3.07, 8.01, 25.77], [1.62, 0.8, 23.77], [5.56, 8.54, 21.63], [-2.91, 7.95, 20.19], [0.05, 5.31, 36.31], [-0.74, 7.56, 34.88], [-2.29, 5.76, 32.91], [0.05, 5.31, 30.89], [-1.52, 3.5, 29.49], [-2.29, 5.76, 27.17], [0.05, 5.31, 25.77], [-0.76, 7.54, 23.76], [-2.37, 5.68, 21.66], [0.02, 5.37, 20.35], [3.95, 6.66, 36.31], [3.16, 8.91, 34.88], [1.6, 7.11, 32.91], [3.95, 6.66, 30.89], [2.38, 4.85, 29.49], [1.6, 7.11, 27.17], [3.95, 6.66, 25.77], [3.19, 8.92, 23.77], [1.63, 7.09, 21.78], [3.97, 6.69, 20.4]], "relaxed_positions_A": [[2.73, 1.58, 6.99], [-1.35, 3.93, 6.89], [0.0, 1.6, 6.89], [1.34, 3.93, 6.89], [-0.01, 3.15, 8.99], [4.09, 0.79, 9.1], [2.73, 3.16, 9.1], [1.36, 0.79, 9.1], [0.0, 0.0, 11.32], [1.36, 2.36, 11.32], [2.73, 0.0, 11.32], [-1.36, 2.36, 11.32], [2.72, 1.57, 13.47], [-1.36, 3.94, 13.53], [-0.01, 1.57, 13.54], [1.36, 3.94, 13.53], [0.0, 3.13, 15.88], [4.08, 0.79, 15.7], [2.71, 3.15, 15.74], [1.36, 0.79, 15.75], [5.46, 9.41, 17.84], [1.36, 2.34, 18.03], [0.02, 4.73, 17.93], [9.52, 2.37, 17.99], [0.0, 6.3, 6.99], [-4.08, 8.66, 6.89], [-2.73, 6.33, 6.89], [-1.39, 8.66, 6.89], [-2.73, 7.88, 8.99], [1.37, 5.51, 9.1], [-0.0, 7.88, 9.1], [-1.37, 5.51, 9.1], [-2.73, 4.73, 11.32], [-1.36, 7.09, 11.32], [0.0, 4.73, 11.32], [-4.09, 7.09, 11.32], [0.01, 6.3, 13.47], [-4.09, 8.66, 13.54], [-2.73, 6.31, 13.53], [-1.37, 8.66, 13.53], [-2.73, 7.88, 15.91], [1.38, 5.52, 15.74], [-0.01, 7.87, 15.74], [-1.36, 5.51, 15.72], [-2.67, 4.74, 17.82], [-1.34, 7.08, 18.03], [2.74, 0.03, 17.99], [6.81, 7.09, 17.98], [8.19, 1.58, 6.99], [4.11, 3.93, 6.89], [5.46, 1.6, 6.89], [6.8, 3.93, 6.89], [5.45, 3.15, 8.99], [9.55, 0.79, 9.1], [8.19, 3.16, 9.1], [6.82, 0.79, 9.1], [5.46, 0.0, 11.32], [6.82, 2.36, 11.32], [8.19, 0.0, 11.32], [4.09, 2.36, 11.32], [8.19, 1.57, 13.47], [4.09, 3.93, 13.53], [5.46, 1.58, 13.53], [6.82, 3.93, 13.53], [5.48, 3.16, 15.88], [9.54, 0.78, 15.77], [8.19, 3.14, 15.77], [6.83, 0.8, 15.76], [5.42, 0.01, 17.79], [6.81, 2.34, 18.02], [5.48, 4.73, 17.99], [4.08, 2.37, 17.94], [5.46, 6.3, 6.99], [1.38, 8.66, 6.89], [2.73, 6.33, 6.89], [4.07, 8.66, 6.89], [2.72, 7.88, 8.99], [6.82, 5.51, 9.1], [5.46, 7.88, 9.1], [4.09, 5.51, 9.1], [2.73, 4.73, 11.32], [4.09, 7.09, 11.32], [5.46, 4.73, 11.32], [1.36, 7.09, 11.32], [5.46, 6.3, 13.48], [1.37, 8.67, 13.54], [2.74, 6.31, 13.53], [4.09, 8.66, 13.53], [2.71, 7.89, 15.89], [6.83, 5.52, 15.75], [5.44, 7.87, 15.73], [4.1, 5.5, 15.75], [2.74, 4.71, 17.81], [4.1, 7.05, 17.96], [2.75, 9.45, 18.02], [1.36, 7.08, 17.98], [7.09, 3.97, 36.36], [6.31, 6.22, 34.93], [4.75, 4.42, 32.96], [7.09, 3.97, 30.93], [5.53, 2.17, 29.53], [4.75, 4.42, 27.22], [7.09, 3.97, 25.82], [6.29, 6.24, 23.73], [4.62, 4.37, 21.8], [6.76, 3.82, 20.27], [3.19, 2.62, 36.36], [2.41, 4.87, 34.93], [0.85, 3.07, 32.96], [3.19, 2.62, 30.93], [1.63, 0.81, 29.53], [0.85, 3.07, 27.22], [3.19, 2.62, 25.82], [2.42, 4.87, 23.88], [0.87, 3.16, 21.87], [3.04, 2.39, 20.3], [0.85, 9.38, 36.36], [5.53, 2.17, 34.93], [3.97, 0.37, 32.96], [0.86, 9.37, 30.93], [-0.71, 7.57, 29.53], [3.97, 0.37, 27.22], [0.86, 9.37, 25.82], [5.52, 2.15, 23.79], [4.06, 0.28, 21.73], [1.18, 9.34, 20.37], [10.21, 1.27, 36.36], [-1.49, 3.52, 34.93], [7.87, 1.72, 32.96], [10.21, 1.27, 30.93], [3.19, 8.92, 29.53], [7.87, 1.72, 27.22], [10.21, 1.27, 25.82], [-1.49, 3.53, 23.84], [7.89, 1.78, 21.81], [-0.66, 1.55, 20.36], [-3.04, 8.02, 36.36], [1.63, 0.82, 34.93], [5.53, 8.47, 32.96], [-3.04, 8.02, 30.93], [6.31, 6.22, 29.53], [5.53, 8.47, 27.22], [-3.04, 8.02, 25.82], [1.67, 0.82, 23.78], [5.6, 8.6, 21.67], [-2.84, 7.92, 20.14], [0.07, 5.32, 36.36], [-0.71, 7.57, 34.93], [-2.27, 5.77, 32.96], [0.08, 5.32, 30.93], [-1.49, 3.52, 29.53], [-2.27, 5.77, 27.22], [0.08, 5.32, 25.82], [-0.73, 7.53, 23.77], [-2.36, 5.66, 21.7], [0.03, 5.45, 20.36], [3.97, 6.67, 36.36], [3.19, 8.93, 34.93], [1.63, 7.12, 32.96], [3.97, 6.67, 30.93], [2.41, 4.87, 29.53], [1.63, 7.12, 27.22], [3.97, 6.67, 25.82], [3.23, 8.94, 23.79], [1.68, 7.1, 21.85], [4.03, 6.72, 20.46]], "largest_force_eV_per_A": 0.029}, "notes_on_the_results": {"warnings": ["SrSn₂As₂ has few states at its Fermi level, which its faces, strain or doping can therefore move, and it's calculated without spin–orbit coupling. On this k-mesh its slab shows a gap of 0.38 eV, within which that level is unsure, and the standard errors allow half of it."]}, "run_times": ["structure search with the learned potential PET-MAD and D3 (166 atoms): 223 s on 16 vCPUs (Intel Xeon).", "r²SCAN+rVV10 relaxation of a slab in our DFT code, 3 runs (70 to 166 atoms): 62 to 912 s each on 16 vCPUs (AMD EPYC, Intel Xeon).", "r²SCAN+rVV10 single point of a slab in our DFT code (166 atoms): 481 s on 60 vCPUs (Intel Xeon).", "r²SCAN+rVV10 single point of a slab in our DFT code, 2 runs (70 to 96 atoms): 106 to 164 s each on 16 vCPUs (AMD EPYC)."]}